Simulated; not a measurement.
{"material": "amorphous SiO₂/largely crystalline HfO₂ with an oxide layer of 75% Bi and 25% La", "family": "dipole layers between amorphous silica and largely crystalline hafnia", "design": {"dopant": "La", "codopant": "Bi", "share": 75}, "added_cations_1e14_per_cm2": {"Bi": 5.44, "La": 1.81}, "method": "Learned potentials made this structure. NEP89 quenched the two films, and PET-MAD relaxed them, and then, with every mass set to 25 u, melted the middle of the stack at 5000 K, held it at 3200 K for 4.5 ps, cooled it to 1400 K in 9 ps and then to 100 K, and relaxed it. r²SCAN at 500 eV (PAW, Γ point, dipole correction) then relaxed it for up to 12 steps, towards 0.12 eV/Å. Atoms tagged 0 stayed where the potentials put them, and those tagged 2 moved as one body. The undoped stacks' and crystalline oxides' values were calculated beforehand in the DFT code, with the same PAW files. A threshold shift is the vacuum step of a blank, which is the same stack with a layer of HfO₂, less this stack's.", "check_against_measurements": "This method missed its check: for six elements, differences between mean shifts were 0.32 V off, where 0.25 was allowed and predicting no change gives 0.44. That supports a large change's direction, and not its size. The other quantities are unchecked. No measured shift was compared for Bi.", "limits": "There is no silicon channel, gate metal or fixed charge, and the layer was put at the interface by hand. The potentials have no explicit long-range electrostatics. PET-MAD's energies favour large dipoles more than r²SCAN's do, so it probably exaggerates differences between layers. The slab's free faces can set its gap. The melt's height is fixed by an assumed volume for each oxide, which the added thickness mostly repeats.", "note": "This is one small glass. Its step scatters from glass to glass by 0.6 to 1.2 V, depending on the layer, so only the mean of many is a prediction. A state's shares are as the DFT code divides it among the atoms, and another division would give other shares.", "zero_of_the_shifts": "The blank only adds HfO₂ to HfO₂, which should shift nothing, yet its vacuum step lies 0.26 ± 0.05 V from that of the stack with no layer, for an unknown cause. So the zero of these shifts is unsure by about that much, and those from the blank were mostly more negative than the measured ones.", "threshold_shift_of_all_cells_V": {"mean": -0.705, "standard_error": 0.06, "cells": 126, "mean_from_the_stack_with_no_layer": -0.448}, "r2SCAN": {"vacuum_step_hafnia_less_silica_eV": -0.025, "slab_gap_eV": 3.73, "highest_filled_state_shares": {"O": 0.95, "Si": 0.0, "Hf": 0.05, "Bi": 0.0, "La": 0.0}, "lowest_empty_state_shares": {"O": 0.46, "Si": 0.05, "Hf": 0.0, "Bi": 0.48, "La": 0.01}, "threshold_shift_V": -1.524, "largest_force_left_eV_per_angstrom": 0.058, "dopants": {"Bi": {"effective_coordination_number": 3.35, "oxygen_bond_angstrom": 2.149, "share_of_its_oxygens_on_Si": 0.61, "share_of_its_oxygens_on_Hf": 0.28}, "La": {"effective_coordination_number": 6.01, "oxygen_bond_angstrom": 2.474, "share_of_its_oxygens_on_Si": 0.36, "share_of_its_oxygens_on_Hf": 0.64}}, "Si_O_Si_bridges": 40, "oxygens_on_one_Si": 16, "O_O_bonds": 0}, "structure_from_the_learned_potentials": {"cell_angstrom": [10.5, 10.5, 30.0], "elements": "O O Si O O O O O O O Si O O O Si Si O O Si Si O O Si Si O O Si O Si Si O Si Si Si Si Si O Si Si O Si O Si O O O O O Si O O O O O O Si O O O O O O O Si O O Si O O O O O Hf O O Hf O O O O O Hf Hf Hf O Hf O O O O Hf O O O Hf O O Hf Hf O O O O O O O Hf O O O Hf Hf Hf O O O O O O O O Hf O O O Hf Hf Hf O Hf O Hf O O Hf O O O O Hf Hf Hf O O O O Bi La O Bi Bi La O Bi O O O O Bi Bi O O O O", "tags": "01011101001011010000100101111100011100000000010100001111011111011111100021121221221111222221221111221121121221112112212122112112122221121122122111111111111111111111", "positions_angstrom": [[8.918, 8.432, 8.484], [3.218, 0.226, 12.352], [9.775, 1.052, 7.25], [7.786, 10.044, 10.261], [9.699, 8.273, 10.954], [5.543, 0.581, 11.188], [4.837, 8.443, 8.082], [7.556, 7.421, 16.766], [6.283, 1.078, 8.698], [0.777, 1.049, 6.663], [4.979, 7.618, 13.356], [5.702, 6.305, 5.653], [0.939, 10.146, 10.513], [4.949, 6.613, 10.076], [7.134, 6.383, 6.526], [0.721, 8.736, 11.309], [3.78, 4.45, 5.398], [2.109, 9.531, 5.538], [1.842, 8.138, 6.379], [5.511, 2.351, 8.052], [5.981, 7.853, 14.615], [2.535, 3.349, 7.352], [4.111, 5.93, 6.049], [7.944, 3.755, 10.495], [6.579, 3.515, 7.829], [0.83, 9.023, 12.887], [0.59, 1.132, 10.02], [6.76, 4.821, 10.75], [7.489, 7.448, 15.119], [8.416, 8.566, 10.031], [4.159, 5.885, 7.673], [8.142, 3.76, 7.551], [2.794, 3.078, 8.921], [5.279, 0.614, 16.052], [10.448, 3.46, 12.128], [9.822, 2.64, 15.062], [8.94, 2.442, 6.951], [2.239, 0.499, 6.236], [9.228, 8.556, 6.893], [8.087, 7.658, 6.124], [5.133, 6.892, 8.516], [8.111, 5.044, 6.526], [3.501, 2.99, 6.088], [4.367, 2.756, 9.121], [4.866, 2.257, 6.578], [0.133, 2.075, 11.273], [2.849, 6.98, 5.73], [7.375, 7.435, 10.56], [3.508, 9.333, 8.411], [3.264, 0.193, 7.517], [6.653, 6.576, 8.068], [2.259, 8.384, 7.948], [5.008, 8.775, 12.206], [8.941, 3.995, 11.75], [0.895, 4.715, 11.827], [4.319, 10.035, 11.443], [0.204, 7.961, 6.436], [2.511, 4.445, 9.714], [7.485, 2.219, 10.64], [5.78, 6.372, 12.536], [5.494, 4.019, 15.373], [4.888, 9.669, 16.651], [8.663, 4.085, 9.062], [6.785, 0.814, 10.214], [3.675, 9.668, 9.976], [0.233, 3.137, 16.314], [6.259, 6.351, 10.986], [1.894, 1.836, 9.409], [6.756, 0.738, 15.43], [9.102, 10.183, 6.641], [2.8, 1.732, 5.305], [9.939, 0.973, 8.87], [10.289, 8.041, 24.268], [5.004, 0.041, 21.093], [8.48, 8.638, 14.628], [6.788, 2.793, 24.271], [9.877, 8.225, 18.97], [1.541, 4.087, 24.642], [3.288, 1.318, 22.881], [4.8, 8.07, 20.268], [10.287, 9.293, 22.685], [3.288, 2.792, 24.268], [4.971, 1.222, 19.404], [10.478, 9.473, 20.511], [1.533, 8.112, 20.291], [8.473, 6.808, 18.432], [8.539, 1.648, 24.695], [3.288, 6.569, 22.883], [6.79, 6.568, 22.882], [8.537, 9.336, 24.643], [8.539, 5.456, 23.17], [8.547, 10.284, 21.025], [10.289, 6.571, 22.879], [1.537, 1.646, 24.693], [0.359, 2.122, 18.113], [7.299, 5.1, 18.644], [10.128, 5.603, 18.89], [10.382, 4.381, 20.48], [3.289, 8.042, 24.27], [5.038, 1.646, 24.694], [5.212, 1.694, 17.356], [2.74, 5.947, 18.931], [10.288, 1.319, 22.882], [9.499, 2.699, 19.976], [10.241, 0.359, 19.036], [5.039, 6.896, 24.695], [2.942, 9.995, 16.968], [6.788, 9.292, 22.686], [10.288, 4.043, 22.688], [6.713, 10.398, 19.102], [6.499, 9.012, 20.593], [8.317, 1.154, 19.487], [6.79, 8.041, 24.27], [2.672, 8.205, 17.745], [4.44, 4.26, 18.138], [5.034, 4.087, 24.643], [8.535, 4.088, 24.645], [1.993, 9.233, 15.314], [6.789, 1.319, 22.883], [5.029, 5.187, 20.947], [8.541, 6.896, 24.695], [5.038, 0.206, 23.17], [7.511, 7.498, 19.95], [1.59, 5.2, 21.117], [3.288, 4.042, 22.685], [3.239, 4.38, 20.177], [6.789, 4.416, 20.478], [1.537, 0.206, 23.167], [7.847, 5.954, 14.596], [5.038, 5.456, 23.17], [5.038, 9.336, 24.643], [8.537, 0.207, 23.17], [6.788, 4.041, 22.687], [3.92, 2.554, 20.257], [3.201, 9.209, 20.561], [1.536, 9.337, 24.641], [1.578, 0.036, 21.094], [8.547, 5.159, 21.087], [3.288, 9.291, 22.685], [10.288, 2.792, 24.271], [1.087, 7.089, 18.458], [1.538, 5.457, 23.17], [1.537, 6.896, 24.695], [1.412, 3.423, 19.198], [8.329, 3.284, 15.083], [3.898, 1.072, 15.303], [1.57, 7.045, 14.832], [6.951, 3.392, 17.097], [6.722, 2.537, 19.711], [6.844, 4.314, 13.802], [8.539, 10.186, 16.07], [3.28, 3.298, 16.374], [9.768, 0.999, 14.947], [4.24, 6.421, 17.534], [0.096, 3.117, 13.693], [3.468, 10.438, 18.974], [3.536, 7.257, 13.847], [2.843, 5.669, 16.095], [0.948, 5.754, 10.016], [1.703, 0.211, 13.789], [0.352, 7.132, 16.649], [1.7, 7.514, 10.878], [1.9, 1.247, 17.209], [8.69, 1.816, 17.607]]}, "structure_after_r2SCAN": {"cell_angstrom": [10.5, 10.5, 30.0], "elements": "O O Si O O O O O O O Si O O O Si Si O O Si Si O O Si Si O O Si O Si Si O Si Si Si Si Si O Si Si O Si O Si O O O O O Si O O O O O O Si O O O O O O O Si O O Si O O O O O Hf O O Hf O O O O O Hf Hf Hf O Hf O O O O Hf O O O Hf O O Hf Hf O O O O O O O Hf O O O Hf Hf Hf O O O O O O O O Hf O O O Hf Hf Hf O Hf O Hf O O Hf O O O O Hf Hf Hf O O O O Bi La O Bi Bi La O Bi O O O O Bi Bi O O O O", "tags": "01011101001011010000100101111100011100000000010100001111011111011111100021121221221111222221221111221121121221112112212122112112122221121122122111111111111111111111", "positions_angstrom": [[8.918, 8.432, 8.484], [3.197, 0.225, 12.353], [9.775, 1.052, 7.25], [7.785, 10.048, 10.243], [9.685, 8.273, 10.96], [5.535, 0.562, 11.186], [4.837, 8.443, 8.082], [7.483, 7.44, 16.782], [6.283, 1.078, 8.698], [0.777, 1.049, 6.663], [4.887, 7.583, 13.35], [5.702, 6.305, 5.653], [0.93, 10.145, 10.501], [4.94, 6.609, 10.07], [7.134, 6.383, 6.526], [0.704, 8.75, 11.322], [3.78, 4.45, 5.398], [2.109, 9.531, 5.538], [1.842, 8.138, 6.379], [5.511, 2.351, 8.052], [5.82, 7.781, 14.67], [2.535, 3.349, 7.352], [4.111, 5.93, 6.049], [7.937, 3.76, 10.499], [6.579, 3.515, 7.829], [0.804, 9.066, 12.892], [0.586, 1.135, 10.025], [6.753, 4.828, 10.738], [7.374, 7.497, 15.138], [8.407, 8.566, 10.035], [4.159, 5.885, 7.673], [8.142, 3.76, 7.551], [2.794, 3.078, 8.921], [5.183, 0.76, 16.042], [10.435, 3.449, 12.151], [9.77, 2.678, 15.116], [8.94, 2.442, 6.951], [2.239, 0.499, 6.236], [9.228, 8.556, 6.893], [8.087, 7.658, 6.124], [5.133, 6.892, 8.516], [8.111, 5.044, 6.526], [3.501, 2.99, 6.088], [4.367, 2.756, 9.121], [4.866, 2.257, 6.578], [0.124, 2.073, 11.278], [2.849, 6.98, 5.73], [7.355, 7.44, 10.554], [3.508, 9.333, 8.411], [3.264, 0.193, 7.517], [6.653, 6.576, 8.068], [2.259, 8.384, 7.948], [4.978, 8.765, 12.22], [8.958, 4.02, 11.726], [0.931, 4.676, 11.881], [4.302, 10.026, 11.454], [0.204, 7.961, 6.436], [2.491, 4.456, 9.69], [7.477, 2.224, 10.643], [5.74, 6.367, 12.531], [5.454, 4.135, 15.416], [4.835, 9.788, 16.608], [8.663, 4.085, 9.062], [6.779, 0.813, 10.219], [3.668, 9.666, 9.975], [0.227, 3.171, 16.336], [6.242, 6.353, 10.994], [1.89, 1.84, 9.407], [6.658, 0.928, 15.422], [9.102, 10.183, 6.641], [2.8, 1.732, 5.305], [9.939, 0.973, 8.87], [10.245, 8.118, 24.33], [4.962, 0.139, 21.148], [8.261, 8.76, 14.63], [6.744, 2.87, 24.332], [9.838, 8.292, 19.03], [1.497, 4.163, 24.704], [3.244, 1.395, 22.943], [4.765, 8.156, 20.355], [10.243, 9.369, 22.746], [3.244, 2.869, 24.33], [4.92, 1.296, 19.453], [10.434, 9.553, 20.566], [1.507, 8.208, 20.313], [8.435, 6.886, 18.463], [8.495, 1.724, 24.757], [3.244, 6.646, 22.945], [6.746, 6.645, 22.944], [8.493, 9.413, 24.704], [8.495, 5.532, 23.232], [8.496, 10.368, 21.081], [10.245, 6.647, 22.941], [1.493, 1.722, 24.755], [0.309, 2.191, 18.17], [7.266, 5.172, 18.709], [10.078, 5.679, 18.945], [10.331, 4.456, 20.536], [3.245, 8.119, 24.332], [4.994, 1.723, 24.756], [5.11, 1.781, 17.39], [2.708, 6.028, 18.977], [10.244, 1.396, 22.944], [9.454, 2.78, 20.011], [10.189, 0.433, 19.096], [4.995, 6.973, 24.756], [2.902, 10.06, 17.021], [6.744, 9.368, 22.748], [10.244, 4.12, 22.75], [6.661, 10.478, 19.144], [6.464, 9.102, 20.653], [8.266, 1.228, 19.534], [6.746, 8.118, 24.331], [2.611, 8.26, 17.736], [4.411, 4.339, 18.167], [4.99, 4.163, 24.705], [8.491, 4.165, 24.706], [2.008, 9.288, 15.315], [6.745, 1.396, 22.945], [4.988, 5.244, 21.001], [8.497, 6.972, 24.757], [4.994, 0.282, 23.232], [7.466, 7.611, 19.957], [1.543, 5.275, 21.167], [3.244, 4.119, 22.746], [3.191, 4.457, 20.239], [6.752, 4.49, 20.544], [1.493, 0.283, 23.229], [7.818, 6.047, 14.557], [4.994, 5.533, 23.232], [4.994, 9.413, 24.705], [8.493, 0.284, 23.231], [6.744, 4.118, 22.748], [3.836, 2.62, 20.274], [3.166, 9.292, 20.635], [1.492, 9.413, 24.702], [1.533, 0.111, 21.149], [8.506, 5.246, 21.146], [3.245, 9.367, 22.747], [10.245, 2.869, 24.332], [1.04, 7.157, 18.514], [1.494, 5.533, 23.232], [1.493, 6.972, 24.757], [1.37, 3.512, 19.223], [8.312, 3.39, 15.166], [3.81, 1.229, 15.292], [1.503, 7.104, 14.903], [6.861, 3.481, 17.17], [6.668, 2.614, 19.77], [6.822, 4.361, 13.861], [8.365, 10.287, 16.099], [3.194, 3.398, 16.428], [9.681, 1.042, 15.014], [4.2, 6.51, 17.575], [0.025, 3.096, 13.712], [3.46, 10.468, 19.007], [3.416, 7.208, 13.735], [2.79, 5.77, 16.136], [0.921, 5.738, 10.089], [1.691, 0.249, 13.804], [0.271, 7.226, 16.703], [1.679, 7.524, 10.886], [1.845, 1.288, 17.289], [8.633, 1.882, 17.65]]}, "run_times": ["melt and quench of 2 cells with the learned potential PET-MAD, 64 runs (164 atoms): 2,636 to 8,797 s each on 4 vCPUs (AMD EPYC, Intel Xeon).", "r²SCAN relaxation, 127 runs (164 atoms): 116 to 1,249 s each on 16 vCPUs (AMD EPYC, Intel Xeon).", "HSE06 single point, 4 runs (164 atoms): 659 to 1,110 s each on 16 vCPUs (Intel Xeon)."]}